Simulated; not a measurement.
{"formula": "Y2Pd5Sn2", "space_group": "P4/mmm", "property": "electric field gradients and quadrupole couplings", "method": {"name": "r²SCAN", "program": "our DFT code", "known_error": "In our tests on 74 crystals, 83 quadrupole couplings of various elements lay typically 10% from the measured ones, and within 25% four times in five, though small ones can be far off."}, "notes": ["The gradients are for atoms at rest. Vzz is the tensor's principal value of largest size. A coupling is the size of eQVzz/h, for the isotope's tabulated quadrupole moment Q (Stone, IAEA, INDC(NDS)-0833, 2021). A site's number counts its element's sites in the structure's order.", "Spin–orbit coupling is left out, which can move the gradients at and beside Sn. In our tests it moved some heavy elements' by next to nothing, and Bi's in Bi₂Se₃ by over half."], "caution": "Some of these results are doubtful; see the notes after them.", "values": {"sites": {"Y1": {"Vzz_1e21_V_per_m2": 2.43, "asymmetry": 0.0}, "Y2": {"Vzz_1e21_V_per_m2": 1.21, "asymmetry": 0.0}, "Pd1": {"Vzz_1e21_V_per_m2": -5.25, "asymmetry": 0.0, "Vzz_axis": "along c", "isotope": "105Pd", "quadrupole_coupling_size_MHz": 83.9, "highest_NQR_line_MHz": 25.2}, "Pd2": {"Vzz_1e21_V_per_m2": -4.05, "asymmetry": 0.38, "Vzz_axis": "at right angles to c", "isotope": "105Pd", "quadrupole_coupling_size_MHz": 64.6, "highest_NQR_line_MHz": 18.9}, "Sn": {"Vzz_1e21_V_per_m2": 9.73, "asymmetry": 0.0}}}, "structure": {"cell": {"a": 4.315, "c": 9.526}, "sites": [["Y", "1a", 0, 0, 0], ["Y", "1b", 0, 0, 0.5], ["Pd", "1c", 0.5, 0.5, 0], ["Pd", "4i", 0, 0.5, 0.2024], ["Sn", "2h", 0.5, 0.5, 0.3556]], "relaxed_in": "r²SCAN", "starting_structure": "a guess, made by putting other elements into a known structure and scaling its cell"}, "ground_state": {"method": "r²SCAN", "program": "our DFT code", "energy_above_hull_meV_per_atom": 113, "magnetic_order": "none"}, "notes_on_the_results": {"notes": ["By Löwdin's projections, Pd1's d orbitals hold 9.37 electrons, and dxy + dx²−y² − (dxz + dyz)/2 − dz² is −0.02, with z along the axis of Vzz; Pd2's d orbitals hold 9.38 electrons, and dxy + dx²−y² − (dxz + dyz)/2 − dz² is +0.05, with z along the axis of Vzz. These counts move charge from anions to cations, so they compare only between sites with like neighbours, and to about 0.03 electron. A positive imbalance makes Vzz more positive, but uneven p orbitals, which aren't counted, often outweigh it.", "The gradient at Pd1 and Pd2 is what is left of large parts that cancel. In our repeats of gradients over 0.3 × 10²¹ V/m² that passed our other checks, our DFT code's and VASP's sizes differed by over a quarter at 3 of 36 sites of Pd and 12 of 55 of Pt.", "At Y1, Y2 and Sn, a coarser mesh of k-points may change the gradient by up to a quarter, or by 0.04 × 10²¹ V/m² where it is small."]}, "run_times": {"this_property": ["Our DFT code, r²SCAN single point with electric field gradients (9 atoms, 2,250 k-points): 29 s on 16 vCPUs (AMD EPYC).", "Our DFT code, r²SCAN single point with electric field gradients (9 atoms, 1,152 k-points): 30 s on 4 vCPUs (AMD EPYC).", "Our DFT code, r²SCAN single point (9 atoms, 486 k-points): 22 s on 4 vCPUs (AMD EPYC).", "Together these used 11 vCPU-minutes."]}}